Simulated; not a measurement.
{"formula": "Tl3CeY2S6", "space_group": "C2/m", "property": "magnetic ground state among collinear orders", "method": {"name": "r²SCAN+rVV10", "program": "dft", "known_error": "On compounds of Ce, Yb and the actinides in our tests, it told rightly whether a magnet has a net moment or is an antiferromagnet in 29 of 41, and gave moments to 30 of 43 that have no magnetic order. Its competing phases and elements may have used any of our builds. Put on one zero, their energies agreed within 0.13 meV per atom in nine of ten, but about one magnetic run in fifty ended in another state."}, "notes": ["The moments are spins alone, and a site's is that within a sphere whose radius is about 0.4 of its atom's shortest bond.", "r²SCAN leaves the 4f electron of trivalent Ce at the Fermi level, which can make an insulator a metal. A partly filled 4f shell has several states in r²SCAN, and a calculation can end in one that is up to 0.1 eV per atom above the lowest.", "The ground state leaves out spin–orbit coupling, which may narrow or close its gap.", "The moment on Ce is the spin alone, without the orbital moment, which opposes the spin and is usually larger."], "caution": "Some of these results are doubtful; see the notes after them.", "values": {"magnetic_order": "ferromagnetic", "kind_of_order_is_decided_in_this_method": false, "net_moment_μB_per_formula_unit": 1.0, "magnetisation_T": 0.037, "site_moments_μB": {"Ce": 0.99}, "list_of_orders": [{"order": "spins opposed in 2/3 of the Ce–Ce pairs at 7.04 Å and none at 7.79 Å", "energy_meV_per_magnetic_atom": -0.9}, {"order": "spins opposed in 1/3 of the Ce–Ce pairs at 7.04 Å and none at 7.79 Å", "energy_meV_per_magnetic_atom": -0.9}, {"order": "spins opposed in 2/3 of the Ce–Ce pairs at 7.04 Å and all at 7.79 Å", "energy_meV_per_magnetic_atom": -0.6}, {"order": "parallel spins", "energy_meV_per_magnetic_atom": 0}]}, "structure": {"cell": {"a": 7.038, "b": 12.184, "c": 7.791, "beta": 107.51}, "sites": [["Tl", "2a", 0, 0, 0], ["Tl", "4g", 0, 0.335, 0], ["Ce", "2d", 0, 0.5, 0.5], ["Y", "4h", 0, 0.1667, 0.5], ["S", "4i", 0.2234, 0, 0.7004], ["S", "8j", 0.2394, 0.3282, 0.703]], "relaxed_in": "r²SCAN+rVV10", "starting_structure": "a calculated one from the Alexandria database"}, "ground_state": {"method": "r²SCAN+rVV10", "program": "dft", "energy_above_hull_meV_per_atom": 3}, "notes_on_the_results": {"notes": ["By their coarse meshes of k-points, the list's energies can be several meV off.", "The magnetic order is undecided, since the lowest states are too close to rank with confidence. One of them has opposed spins and no net moment, and the values are for another.", "This is the lowest state found from eight collinear starts. The list's distances and energies, per Ce, are from rougher runs with fewer k-points, on the structure relaxed from parallel spins. With the full k-points, and relaxed only where that promised a gain, the best other state lies 0.4 meV per Ce higher. In the rougher runs, an opposed order at −0.7 meV per Ce has a gap in r²SCAN+rVV10 that is 0.07 eV wider than parallel spins'. The list leaves out further states, from +97 up.", "Its bands and formation energy have no values with spin–orbit coupling, since the further runs for that didn't find the crystal's magnetic state again.", "The sizes of their spin moments in μB with the coupling, and in brackets without it, are: Ce 0.95 (0.99), net 0.99 (1.00) per formula unit.", "Beside the open 4f shell of trivalent Ce, the gap in r²SCAN+rVV10 usually opens at the 4f levels, and one of this size was typically a third of HSE06's in our tests."]}}